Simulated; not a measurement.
{"material": "YSe on AlGaN₂(000-1)", "family": "contacts to nitride semiconductors", "design": {"semiconductor": "AlGaN2", "face": "(000-1)", "contact": "YSe"}, "name": "YSe on AlGaN₂(000-1)", "semiconductor": "AlGaN2", "semiconductor_face": "(000-1)", "contact": "YSe", "contact_structure": "relaxed from COD 1538958", "contact_space_group": "Fm-3m", "spin": "none, so any magnetic order is left out", "terminating_element": null, "segregated_element": null, "method": "Periodic cells of alternating semiconductor and contact, each with two interfaces and its own orientation of the contact, which takes the strain. The learned potential PET-MAD chose each cell's endings and arrangement. Our DFT code then relaxed all but the semiconductor's middle in r²SCAN (PAW, 480 eV). A barrier joins r²SCAN's Fermi level to the bulk's HSE06 band edges through the electrostatic potential in that middle, with spin–orbit coupling in the valence edge. It is the named face's, and the interface energy is the mean of that face's and the opposite one's. The interface energy is against the bulk semiconductor and the strained contact, whose strain energy is the learned potential's, at the chemical potentials given, which are in the middle of any range that is left free, and against the pure element for any added atoms. That with no reservoir has each cell at the potentials that favour it least, of those that the two crystals allow with the difference between the two mixed elements held as given. A relaxation has settled once its forces are under 0.12 eV/Å and the next step promises under 0.03 eV, or once they are under 0.35 eV/Å and two steps have gained under 0.03 eV.", "check_against_measurements": {"summary": "This method failed its comparison with measurements on such contacts. Against published electron barriers of 13 contacts on GaN and AlN, it was 1.16 eV off (root mean square), though studies of n-type and p-type layers differ by more than that among themselves. Within one study, the difference between two contacts was 1.00 eV off, which is worse than the 0.42 eV of predicting none. AlGaN₂, BN, most compounds and interface energies are unchecked. That comparison came before the search was made to favour stoichiometric faces, and a rerun of most of its cases was still worse than predicting none. The calculated gaps of GaN and AlN are 3.15 and 5.61 eV, against a measured 3.43 (Liu et al., MRS Proceedings) and 6.02 (Physical Review B 82, 075208, 2010). So these values are this method's, and aren't known to be a real contact's.", "properties": {}}, "notes": ["with one cell, the barrier is that of the arrangement found, and another search could give a different one", "across this face the ordered alloy is a stack of pure planes, and each face is tried with only three of its four endings, so which parent compound's layer the contact meets, and a surplus of up to a plane, needn't be a preference", "on this polar face the barrier is rough, as the potential's slope in the semiconductor's middle is followed in a straight line to the face", "every interface is clean and at 0 K; the search lets the outer 3 to 4 Å of each crystal mix, which for a reactive metal can take up most or all of the contact, as that may be only 11 Å thick", "the search is short and can miss the lowest arrangement, and the barriers have no image lowering or band bending", "the k-mesh is shifted to leave out the zone's centre, so states at a band's very edge aren't sampled; a negative barrier means that the Fermi level lies in the band, and its size is rough", "VASP supplied the band edges' small steps from the k-mesh to the true extrema, and the spin–orbit shift", "the two mixed elements' chemical potentials differ as the energies of formation of AlN and GaN do, or as nearly as the contact allows", "in choosing the cells, any more or less N than a stoichiometric face has was priced at whichever end of the semiconductor's range of chemical potentials favours it least", "AlGaN₂ is an ordered crystal, which stands for the alloy with equal parts", "the search could add or remove outer atoms, so the element that meets the contact needn't be the one that usually ends this face"], "electron_barrier_eV": 1.21, "hole_barrier_eV": 2.98, "hse06_band_gap_eV": 4.18, "interface_energy_J_per_m2": 0.55, "interface_energy_with_no_reservoir_J_per_m2": 1.97, "values_are": "means over the cells", "cells_without_a_result": 0, "barrier_standard_error_eV": 0.27, "barrier_standard_error_is": "from the 0.27 eV by which such a contact's cells usually scatter", "chemical_potentials_against_the_elements_eV": {"Al": -2.6, "Ga": -0.65, "N": -0.65, "Y": -2.03, "Se": -2.03}, "cells": [{"contact_face": "(111)", "contact_strains_percent": [2.2, 2.2], "area_angstrom2": 60.0, "formula": "Al27Ga28N59Se16Y20", "electron_barrier_eV": 1.21, "hole_barrier_eV": 2.98, "interface_energy_J_per_m2": 0.55, "rough_electron_barrier_at_the_opposite_face_eV": 2.14, "k_mesh": [4, 4, 1], "largest_force_eV_per_angstrom": 0.139, "relaxation_settled": true, "thickest_mixed_layer_angstrom": 0.3, "contact_atoms": 36, "contact_atoms_over_3.6_angstrom_from_the_semiconductors": 22, "structure_from_the_learned_potential": {"lattice_angstrom": [[6.291, 5.448, 0.0], [-7.864, 2.724, 0.0], [-4.254, 0.257, 36.615]], "species": ["Y", "Y", "Y", "Y", "Se", "Se", "Se", "Se", "Y", "Y", "Y", "N", "N", "N", "Y", "N", "Ga", "Ga", "Ga", "N", "N", "N", "N", "Ga", "Ga", "N", "N", "Ga", "Ga", "Al", "Al", "Al", "Al", "Al", "Al", "Al", "N", "N", "N", "N", "N", "N", "N", "Ga", "Ga", "Ga", "Ga", "Ga", "Ga", "Ga", "N", "N", "N", "N", "N", "N", "N", "Al", "Al", "Al", "Al", "Al", "Al", "Al", "N", "N", "N", "N", "N", "N", "N", "Ga", "Ga", "Ga", "Ga", "Ga", "Ga", "Ga", "N", "N", "N", "N", "N", "N", "N", "Al", "Al", "Al", "Al", "Al", "Al", "Al", "N", "N", "N", "N", "N", "N", "N", "Ga", "Ga", "Ga", "Ga", "Ga", "Ga", "Ga", "N", "N", "N", "N", "N", "N", "N", "Al", "Al", "Al", "Al", "Al", "Al", "N", "N", "N", "Y", "N", "N", "N", "N", "Y", "Y", "Y", "Se", "Se", "Se", "Se", "Y", "Y", "Y", "Y", "Se", "Se", "Se", "Se", "Y", "Y", "Y", "Y", "Se", "Se", "Se", "Se"], "cartesian_positions_angstrom": [[-2.891, 3.85, -14.428], [0.3, 6.65, -14.437], [4.295, 5.141, -14.392], [1.149, 2.408, -14.402], [-0.469, 4.326, -12.986], [-3.548, 1.486, -12.76], [3.463, 2.919, -12.618], [0.276, 0.23, -12.648], [-1.623, 1.977, -10.241], [-5.181, 3.061, -10.855], [1.678, 4.736, -10.73], [0.443, 6.508, -10.122], [-3.105, 3.573, -9.991], [-0.165, 3.645, -9.915], [-1.555, 5.281, -10.532], [3.14, 5.515, -9.108], [1.317, 6.49, -8.353], [-3.258, 3.641, -8.046], [-0.047, 3.598, -7.984], [-3.201, 5.486, -7.356], [6.202, 5.559, -7.278], [-4.795, 2.695, -7.381], [0.026, 5.433, -7.292], [-1.985, 0.686, -7.465], [3.106, 3.968, -7.641], [-1.676, 2.647, -7.357], [1.579, 2.839, -7.293], [-6.398, 3.787, -8.302], [-1.567, 6.434, -7.42], [-4.739, 2.7, -5.47], [-3.184, 5.418, -5.373], [-1.595, 2.737, -5.408], [0.059, 5.422, -5.375], [0.017, 0.071, -5.353], [1.56, 2.718, -5.398], [3.165, 5.435, -5.31], [-6.271, 3.636, -4.826], [3.137, 3.608, -4.799], [-3.169, 3.621, -4.852], [-1.57, 6.358, -4.912], [-1.556, 0.939, -4.782], [-0.016, 3.623, -4.831], [1.586, 6.352, -4.815], [-6.291, 3.632, -2.846], [3.145, 3.632, -2.846], [-3.145, 3.632, -2.846], [-1.573, 6.356, -2.846], [-1.573, 0.908, -2.846], [0.0, 3.632, -2.846], [1.573, 6.356, -2.846], [-4.718, 2.724, -2.178], [-3.145, 5.448, -2.178], [-1.573, 2.724, -2.178], [0.0, 5.448, -2.178], [0.0, 0.0, -2.178], [1.573, 2.724, -2.178], [3.145, 5.448, -2.178], [-4.718, 2.724, -0.286], [-3.145, 5.448, -0.286], [-1.573, 2.724, -0.286], [0.0, 5.448, -0.286], [0.0, 0.0, -0.286], [1.573, 2.724, -0.286], [3.145, 5.448, -0.286], [-6.291, 3.632, 0.286], [3.145, 3.632, 0.286], [-3.145, 3.632, 0.286], [-1.573, 6.356, 0.286], [-1.573, 0.908, 0.286], [0.0, 3.632, 0.286], [1.573, 6.356, 0.286], [-6.291, 3.632, 2.252], [3.145, 3.632, 2.252], [-3.145, 3.632, 2.252], [-1.573, 6.356, 2.252], [-1.573, 0.908, 2.252], [0.0, 3.632, 2.252], [1.573, 6.356, 2.252], [-4.718, 2.724, 2.919], [-3.145, 5.448, 2.919], [-1.573, 2.724, 2.919], [0.0, 5.448, 2.919], [0.0, 0.0, 2.919], [1.573, 2.724, 2.919], [3.145, 5.448, 2.919], [-4.717, 2.72, 4.809], [-3.14, 5.45, 4.809], [-1.568, 2.727, 4.801], [0.001, 5.449, 4.809], [0.002, -0.004, 4.801], [1.571, 2.727, 4.809], [3.142, 5.45, 4.801], [-6.296, 3.63, 5.387], [3.147, 3.638, 5.387], [-3.14, 3.628, 5.387], [-1.569, 6.358, 5.402], [-1.572, 0.908, 5.385], [-0.003, 3.634, 5.402], [1.574, 6.352, 5.403], [-1.572, 0.909, 7.318], [-6.307, 3.631, 7.329], [3.152, 3.649, 7.329], [-3.135, 3.62, 7.329], [1.55, 6.345, 7.359], [0.001, 3.659, 7.359], [-1.55, 6.343, 7.359], [1.581, 2.727, 7.986], [-4.724, 2.732, 7.987], [-3.148, 5.441, 7.986], [3.158, 5.47, 8.047], [-1.561, 2.704, 8.046], [6.267, 5.45, 8.046], [0.0, 5.449, 8.089], [1.623, 2.688, 9.837], [-4.709, 2.788, 9.838], [-3.203, 5.425, 9.837], [3.153, 5.501, 9.911], [-1.531, 2.694, 9.91], [6.244, 5.43, 9.91], [-3.099, 3.656, 10.489], [3.103, 3.662, 10.487], [-6.294, 3.583, 10.487], [0.001, 5.45, 10.428], [-1.929, 6.497, 10.703], [0.058, 3.255, 10.704], [1.871, 6.597, 10.705], [-1.573, 0.909, 10.854], [4.384, 4.204, 12.249], [-3.266, 2.275, 12.251], [0.462, 1.695, 12.251], [-4.72, 4.544, 13.967], [-0.946, 3.202, 14.21], [-1.471, 7.392, 14.208], [2.415, 5.754, 14.212], [-5.432, 2.282, 15.808], [-2.402, 5.055, 15.808], [1.544, 3.564, 15.811], [-1.573, 0.906, 15.886], [0.001, 5.454, 17.358], [3.898, 4.078, 17.402], [-3.136, 2.765, 17.4], [0.812, 1.34, 17.404], [-4.714, 4.539, 19.011], [-0.777, 3.183, 18.998], [-1.579, 7.258, 18.999], [2.36, 5.917, 19.001], [-2.36, 5.0, 20.662], [1.577, 3.63, 20.614], [-5.512, 2.272, 20.659], [-1.569, 0.924, 20.591]]}, "structure_relaxed_in_r2scan": {"lattice_angstrom": [[6.291, 5.448, 0.0], [-7.864, 2.724, 0.0], [-4.458, 0.322, 36.621]], "species": ["Y", "Y", "Y", "Y", "Se", "Se", "Se", "Se", "Y", "Y", "Y", "N", "N", "N", "Y", "N", "Ga", "Ga", "Ga", "N", "N", "N", "N", "Ga", "Ga", "N", "N", "Ga", "Ga", "Al", "Al", "Al", "Al", "Al", "Al", "Al", "N", "N", "N", "N", "N", "N", "N", "Ga", "Ga", "Ga", "Ga", "Ga", "Ga", "Ga", "N", "N", "N", "N", "N", "N", "N", "Al", "Al", "Al", "Al", "Al", "Al", "Al", "N", "N", "N", "N", "N", "N", "N", "Ga", "Ga", "Ga", "Ga", "Ga", "Ga", "Ga", "N", "N", "N", "N", "N", "N", "N", "Al", "Al", "Al", "Al", "Al", "Al", "Al", "N", "N", "N", "N", "N", "N", "N", "Ga", "Ga", "Ga", "Ga", "Ga", "Ga", "Ga", "N", "N", "N", "N", "N", "N", "N", "Al", "Al", "Al", "Al", "Al", "Al", "N", "N", "N", "Y", "N", "N", "N", "N", "Y", "Y", "Y", "Se", "Se", "Se", "Se", "Y", "Y", "Y", "Y", "Se", "Se", "Se", "Se", "Y", "Y", "Y", "Y", "Se", "Se", "Se", "Se"], "cartesian_positions_angstrom": [[-2.635, 3.806, -14.516], [0.528, 6.558, -14.499], [4.551, 5.053, -14.396], [1.408, 2.333, -14.431], [-0.211, 4.23, -13.0], [-3.344, 1.459, -12.875], [3.712, 2.84, -12.723], [0.549, 0.139, -12.638], [-1.245, 2.13, -10.703], [-4.762, 2.939, -10.829], [1.862, 4.575, -10.753], [1.177, 6.472, -9.949], [-2.845, 3.583, -10.018], [0.046, 3.674, -9.925], [-1.52, 5.324, -10.554], [3.122, 5.45, -7.332], [1.529, 6.339, -8.038], [-3.065, 3.638, -8.031], [0.005, 3.626, -7.973], [-3.181, 5.426, -7.285], [6.262, 5.449, -7.189], [-4.687, 2.736, -7.346], [-0.003, 5.439, -7.25], [-1.582, 0.85, -8.11], [3.164, 3.607, -8.19], [-1.557, 2.707, -7.282], [1.575, 2.758, -7.249], [-6.317, 3.649, -7.506], [-1.589, 6.385, -7.881], [-4.675, 2.704, -5.389], [-3.163, 5.441, -5.401], [-1.566, 2.714, -5.408], [-0.002, 5.446, -5.379], [-0.04, -0.01, -5.316], [1.579, 2.776, -5.36], [3.14, 5.443, -5.444], [-6.278, 3.634, -4.84], [3.151, 3.644, -4.794], [-3.139, 3.628, -4.807], [-1.582, 6.344, -4.794], [-1.596, 0.909, -4.791], [-0.005, 3.635, -4.788], [1.575, 6.354, -4.81], [-6.291, 3.632, -2.846], [3.145, 3.632, -2.846], [-3.145, 3.632, -2.846], [-1.573, 6.356, -2.846], [-1.573, 0.908, -2.846], [0.0, 3.632, -2.846], [1.573, 6.356, -2.846], [-4.718, 2.724, -2.178], [-3.145, 5.448, -2.178], [-1.573, 2.724, -2.178], [0.0, 5.448, -2.178], [0.0, 0.0, -2.178], [1.573, 2.724, -2.178], [3.145, 5.448, -2.178], [-4.718, 2.724, -0.286], [-3.145, 5.448, -0.286], [-1.573, 2.724, -0.286], [0.0, 5.448, -0.286], [0.0, 0.0, -0.286], [1.573, 2.724, -0.286], [3.145, 5.448, -0.286], [-6.291, 3.632, 0.286], [3.145, 3.632, 0.286], [-3.145, 3.632, 0.286], [-1.573, 6.356, 0.286], [-1.573, 0.908, 0.286], [0.0, 3.632, 0.286], [1.573, 6.356, 0.286], [-6.291, 3.632, 2.252], [3.145, 3.632, 2.252], [-3.145, 3.632, 2.252], [-1.573, 6.356, 2.252], [-1.573, 0.908, 2.252], [0.0, 3.632, 2.252], [1.573, 6.356, 2.252], [-4.718, 2.724, 2.919], [-3.145, 5.448, 2.919], [-1.573, 2.724, 2.919], [0.0, 5.448, 2.919], [0.0, 0.0, 2.919], [1.573, 2.724, 2.919], [3.145, 5.448, 2.919], [-4.719, 2.72, 4.812], [-3.141, 5.449, 4.812], [-1.568, 2.727, 4.804], [-0.0, 5.448, 4.811], [0.001, -0.005, 4.804], [1.569, 2.727, 4.812], [3.14, 5.45, 4.804], [-6.297, 3.63, 5.383], [3.147, 3.638, 5.383], [-3.141, 3.628, 5.383], [-1.567, 6.358, 5.4], [-1.573, 0.908, 5.378], [-0.004, 3.636, 5.4], [1.571, 6.351, 5.4], [-1.572, 0.908, 7.318], [-6.309, 3.629, 7.335], [3.152, 3.649, 7.335], [-3.134, 3.618, 7.336], [1.547, 6.343, 7.369], [0.001, 3.66, 7.369], [-1.549, 6.341, 7.37], [1.581, 2.726, 7.971], [-4.724, 2.729, 7.972], [-3.148, 5.44, 7.972], [3.157, 5.471, 8.028], [-1.559, 2.702, 8.027], [6.266, 5.447, 8.029], [0.0, 5.448, 8.1], [1.621, 2.683, 9.838], [-4.706, 2.787, 9.839], [-3.206, 5.426, 9.84], [3.154, 5.504, 9.909], [-1.531, 2.687, 9.908], [6.239, 5.43, 9.911], [-3.096, 3.655, 10.445], [3.099, 3.663, 10.45], [-6.293, 3.579, 10.449], [-0.001, 5.449, 10.492], [-1.935, 6.493, 10.683], [0.061, 3.25, 10.685], [1.873, 6.601, 10.687], [-1.573, 0.908, 10.786], [4.336, 4.206, 12.265], [-3.252, 2.321, 12.27], [0.49, 1.666, 12.27], [-4.692, 4.542, 13.84], [-0.935, 3.211, 14.134], [-1.441, 7.384, 14.1], [2.418, 5.753, 14.139], [-5.418, 2.318, 15.706], [-2.388, 5.075, 15.715], [1.607, 3.535, 15.722], [-1.531, 0.887, 15.805], [0.017, 5.45, 17.296], [3.93, 4.077, 17.326], [-3.114, 2.763, 17.334], [0.841, 1.327, 17.32], [-4.719, 4.572, 18.943], [-0.726, 3.111, 18.948], [-1.589, 7.309, 18.915], [2.42, 5.878, 18.934], [-2.294, 4.987, 20.581], [1.604, 3.648, 20.554], [-5.461, 2.242, 20.583], [-1.545, 0.911, 20.553]]}}], "notes_on_the_results": {"notes": ["in cell 1 one or more of the contact's atoms have at least four N neighbours, as in their nitride, which the mixed layer's thickness can miss; the barrier is that of this reacted interface", "the search could add or remove atoms at the chemical potentials given, as if from a reservoir, and the interface energy includes what that gained; had the two crystals been their only source, with pure elements left over or the alloy's proportions shifted, the same cells would give 1.97 J/m², or less if those elements reacted in turn"]}, "run_times": ["structure search with the learned potential PET-MAD, 2 runs (150 to 158 atoms): 759 to 835 s each on 16 vCPUs (AMD EPYC).", "r²SCAN relaxation in our DFT code (150 atoms): 808 s on 16 vCPUs (AMD EPYC).", "r²SCAN single point in our DFT code (150 atoms): 461 s on 16 vCPUs (AMD EPYC)."]}